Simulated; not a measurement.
{"formula": "Cr16SiC4", "space_group": "C2/m", "property": "magnetic moments under pressure", "method": {"name": "r²SCAN, from cells of slightly less and more volume with the shape and atoms relaxed, at 0 K", "program": "dft", "known_error": "In our tests of r²SCAN on three strongly magnetic metals, the net moment's fall with pressure was within 12% of the measured one in two of them, but three times too small in YFe₂, and in 29 crystals whose d ln m/d ln V was 1 or more, another meta-GGA found no magnetic order in half, and typically differed by a factor of two in the rest."}, "notes": ["r²SCAN can give V, Cr or Mn moments that are too large, or that the real metal lacks, and may then make it far too soft. In one test, on ten metals in which a third or more of the atoms were of those elements and had at least 1 μB, three bulk moduli were 24 to 43% below the measured ones, and the rest within 18%.", "The remaining notes are on the crystal's structure and ground state.", "r²SCAN puts the magnetic metals Cr, Fe and Co too low in energy beside many of their compounds, so one that has been made can seem unstable, most of all where that element is among its competing phases.", "r²SCAN can give a metal moments that are too large, or that the real one lacks, and can choose the wrong order.", "r²SCAN's large moments on Cr made several metals' volumes over 5% too large in our tests."], "caution": "Some of these results are doubtful; see the notes after them.", "structure": {"cell": {"a": 10.251, "b": 7.789, "c": 6.44, "beta": 118.33}, "sites": [["Cr", "4g", 0, 0.321, 0], ["Cr", "4i", 0.116, 0, 0.2183], ["Cr", "4i", 0.2933, 0, 0.7165], ["Cr", "4i", 0.4027, 0, 0.2482], ["Cr", "8j", 0.116, 0.2715, 0.4552], ["Cr", "8j", 0.1455, 0.1562, 0.8744], ["Si", "2c", 0, 0, 0.5], ["C", "8j", 0.21, 0.2287, 0.2165]], "relaxed_in": "r²SCAN", "starting_structure": "a guess, made by putting other elements into another crystal's structure, and relaxing or resizing it with learned potentials"}, "values": {"log_moment_slope_with_log_volume": 5.07, "hydrostatic_bulk_modulus_GPa": 121}, "ground_state": {"method": "r²SCAN", "program": "dft", "energy_above_hull_meV_per_atom": 102, "magnetic_order": "antiferromagnetic"}, "notes_on_the_results": {"notes": ["With 0.5% less and more volume (steps of 0.005 in ln V), and the shape and atoms relaxed, in the same magnetic order, the pressure changes by +0.627 and −0.579 GPa, which is a bulk modulus of 121 GPa. Each 1% of volume changes a by 0.41%, b by 0.33% and c by 0.26%, and the angles too.", "The integral of the spin density's size, which is 1.38 μB per atom, changes by −2.49% when squeezed and by +2.58% when stretched, so d ln m/d ln V is 5.07.", "The usual steps of 2%, with a looser tolerance on the forces, were set aside, since their pressures changed unevenly. That may be the crystal's own response, in which case these results hold only for small changes of volume, or it may be numerical, as where a run ends in a higher electronic state.", "Its elastic constants didn't settle whether the structure is mechanically stable, and these results are for it with its symmetry kept.", "The three cells that give the values were all relaxed in the DFT code. The run times, inputs and messages also cover those of the larger steps."]}, "run_times": {"this_property": ["r²SCAN relaxation in a fixed cell, 7 runs (42 atoms, 200 k-points, spin-polarised): from 2.2 min to 5.7 min (both of those: 5 steps) on 16 vCPUs, summing to 21 min.", "r²SCAN relaxation in a fixed cell, 5 runs (42 atoms, 200 k-points, spin-polarised, 4 steps): 4.0 to 14 min each on 16 vCPUs (Intel Xeon), summing to 38 min.", "Together these used 16 vCPU-hours."]}}